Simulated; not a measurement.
{"property": "core-level binding energies and their shifts (XPS)", "surface": "hydroxylated monoclinic HfO₂(-111), with 2.3 terminal OH and 2.3 bridging OH per nm²", "species": "HNMe2 (dimethylamine), adsorbed whole. Its N is bonded to 1 Hf of the surface. It donates 1 hydrogen bond.", "structure_from": "r²SCAN+rVV10 in our DFT code relaxed it, after a search with a learned potential. It's the lowest structure found in which the adsorbate stays whole, and its reactions, which may lead lower, weren't searched for. In that functional it lies at -1.53 eV from the clean slab and the free adsorbate.", "series": ["Core levels after adsorption of ammonia and the methylamines on hydroxylated monoclinic HfO₂(-111), with 2.3 terminal OH and 2.3 bridging OH per nm², changing the number of methyl groups", "Core levels after adsorption of the secondary amines on hydroxylated monoclinic HfO₂(-111), with 2.3 terminal OH and 2.3 bridging OH per nm², changing the alkyl groups", "Core levels after adsorption of HNMe2 on hydroxylated crystalline oxides, changing the oxide", "Core levels after adsorption of HNMe2 on hydroxylated HfO₂, changing its form and face", "Core levels after adsorption of HNMe2 on the metals, nitrides and oxides that meet in selective deposition, changing the surface", "Core levels after adsorption of HNMe2 on monoclinic HfO₂(-111), changing how the surface is ended"], "slab": "The slab was cut from the bulk crystal, with 3 trilayers, of which the lowest is held. Water was split on it, at places that were sought with the learned potential PET-MAD and ranked in r²SCAN+rVV10. Its back has the same ending, which is held too. Here its cell has 19 H, 78 O, 36 Hf, 2 C and N in all, on 1.31 nm², which makes 0.76 of the added species per nm². A terminal OH can lean over to bridge two Hf at almost no change of energy, so an adsorbate can move it. On the like face of ZrO₂ every OH is bridging.", "definition": "A binding energy is the energy that takes one electron out of that atom's core shell, with the other electrons relaxed and the nuclei held, as in the main line of an X-ray photoelectron spectrum (XPS). It counts from the clean face's vacuum level, with the substrate's own lines held where they are on the clean face, as spectra are aligned in practice. A measured spectrum counts from the sample's Fermi level, and so lies several eV lower, so it's the distances between the lines here, the substrate's included, that compare with one. A shift is this line less the other, so that a positive one is a higher binding energy. Its initial-state part is the change in the depth of the shell's Kohn–Sham level without a hole, and its final-state part is the rest, which is negative where the hole is better screened. Satellites, multiplets and vibrations are left out.", "method": "Plane-wave PAW DFT in VASP 6.6.1, in r²SCAN, HSE06 and PBEsol, all on that one structure, with a cutoff of 450 eV, real-space projectors, Gaussian smearing of 0.05 eV, the Γ point, and the Coulomb kernel cut off across the vacuum. The PAW files are H, O, Hf_sv_GW, C and N_GW. Each energy is the difference of two self-consistent total energies, with and without the hole (ΔSCF). The hole is spherical and has no spin, and the rest of the core is frozen. The runs have no spin. The electron leaves the slab. Our own classical correction turns the thin slab, with a hole in every cell, into a thick solid with one hole. It treats the hole as a charge in a layered dielectric (after Komsa and Pasquarello, Phys. Rev. Lett. 110, 095505, 2013), whose permittivity is the slab's own answer to a field in r²SCAN. With a hole the bands' fillings are held, with few or no empty bands, so VASP's warnings of too few bands and of their order are expected. The energy is minimised until a step gains under 3 meV, or for at most 16 steps (twice, if those still gain over 30), in PBEsol from the ground state's orbitals, and then in each other functional from the last one's. That aims at the state which grows out of the ground state, though where the hole pulls an empty level down, electrons can drift into it. Charges are Bader's, from critic2, and count the hole's own. They're only a rough guide to a shift, since a hole makes its atom's basin swell, and the border between two atoms of one element moves easily. So a species' gain of Bader electrons overstates what the hole draws from the slab, most of all where its atom is bonded to the surface. A bond here is a distance within about 0.4 Å of the sum of two covalent radii.", "scale": "The calculation gives only differences, so each functional is made to match one measured line of each element, which no shift depends on: N 1s at 405.52 eV in NH3 gas (as given by Jana and Herbert, 2023); C 1s at 290.84 eV in CH4 gas (as given by Wang and Chong, 2025); Hf 4f7/2 at 14.2 eV from the Fermi level in hafnium (as given by the X-Ray Data Booklet), with HSE06 made to match r²SCAN on HfCl4 gas instead; O 1s at 539.9 eV in H2O gas (as given by Ozaki et al., 2016). ", "known_errors": "Our lab check was on OH, water and small molecules on oxides, half of them on TiO₂. r²SCAN missed 14 measured shifts between two lines of one element in one sample by 0.30 eV on average, or 11% of their mean size (HSE06 by 0.31 eV and PBEsol by 0.29 eV), and by 1.1 at most, and had the right sign in 14 of the 14 of 0.2 eV or more. It missed 4 distances between lines of unlike elements by 0.34 eV on average, or 0.16% (HSE06 by 0.26 eV and PBEsol by 0.53 eV), and by 0.5 at most. That met our own marks. It had no case like this one, with such a species on this sort of substrate, so these values' errors may be larger. A transition metal's own line in a compound is less sure: r²SCAN missed 6 measured shifts of Ti, Cr, Fe and Co between gases by 0.45 eV on average, or 18% (HSE06 by 0.30 eV). The scale of Hf is set in a metallic crystal, and carries over to other materials less well. On such scales r²SCAN's binding energies of gases were off from measurements by -0.1 to +0.1 eV for Sn, -1.2 to -0.3 eV for Ti, -1.1 to -0.3 eV for Cr, +0.3 to +0.4 eV for Fe and +0.2 to +0.9 eV for Co (at most 0.3%), and no other element was tested. A distance between such a line and another element's has that error too, and shifts between like compounds should be surer. On the molecules by which we chose the PAW files, r²SCAN's shifts differed on average from those of all-electron PySCF, whose whole core relaxes, by 0.04 eV for N (1%; 8 molecules; 0.02 eV in the final-state part alone), 0.05 eV for C (1%; 10 molecules; 0.03 eV in the final-state part alone), 0.04 eV for Hf (2%; 3 molecules; 0.25 eV in the final-state part alone) and 0.03 eV for O (2%; 8 molecules; 0.05 eV in the final-state part alone). In tests on a few insulators and semiconductors, a line moved by 0.03 eV on average and 0.16 at most with the holes twice as far apart, at the same coverage (21 holes, in PBEsol); by 0.03 eV on average and 0.10 at most with a thicker slab (9 holes, in PBEsol); by 0.01 eV on average and 0.08 at most with a finer k-mesh (15 holes, in PBEsol); by 0.03 eV on average and 0.13 at most with a cutoff of 600 eV and exact projectors (9 holes, in r²SCAN). Between our thin slabs of one compound, the distance of the substrate's own lines from each other varies by up to about 0.4 eV (0.7 in SrTiO₃). No shift of a surface species from a free molecule was checked against measurements, and such a one also has the error of the face's vacuum level. The lines are for this coverage, and include the field of the species in the other cells. In three PBEsol tests outside metals, a quarter of the coverage moved a line by 0.14 to 0.37 eV, or 14 to 27% of the species' change to the vacuum level. A line also depends on its structure: bonds 0.02 Å shorter moved one molecule's Hf 4f by 0.22 eV.", "substrate": {"about": "Its own lines are of a hole on one atom near the clean slab's middle, which is only 5 Å under its outermost atoms, moved by their initial-state shifts to the mean of that element's atoms there.", "binding_energy_eV": {"Hf 4f7/2": {"r²SCAN": 21.33, "HSE06": 21.31, "PBEsol": 20.97}, "O 1s": {"r²SCAN": 535.2, "HSE06": 535.2, "PBEsol": 535.35}}, "standard_deviation_of_those_atoms'_levels_in_r²SCAN_eV": {"Hf": 0.05, "O": 0.21}, "electronic_permittivity_in_the_slab's_middle_in_r²SCAN": 4.5, "change_of_the_vacuum_level_from_the_clean_face's_in_r²SCAN_eV": -0.44}, "lines": [{"line": "N 1s", "atom": "N1", "which_is": "N in HNMe2, bonded to H and 2 C, and to Hf of the surface", "atoms_like_it_with_itself": 1, "bond_lengths_ang": {"H": [1.03], "C": [1.47, 1.47], "surface Hf": [2.43]}, "hydrogen_bonds": ["donated to O, 1.88 Å from the H"], "height_over_the_clean_face's_outermost_heavy_atom_ang": 0.6, "binding_energy_eV": {"r²SCAN": 404.56, "HSE06": 404.65, "PBEsol": 404.62}, "shifts": [{"from": "free HNMe2's N bonded to H and 2 C", "eV": {"r²SCAN": -0.3, "HSE06": -0.22, "PBEsol": -0.35}, "initial-state_part_in_r²SCAN_eV": 1.41, "final-state_part_in_r²SCAN_eV": -1.71}], "in_r²SCAN": {"bader_charge_without_and_with_the_hole_e": [-1.24, -1.21], "species'_gain_of_bader_electrons_with_the_hole": 0.18, "correction_for_the_hole's_images_already_included_eV": 2.65}}, {"line": "C 1s", "atom": "C2", "which_is": "C in HNMe2, bonded to 3 H and N", "atoms_like_it_with_itself": 2, "bond_lengths_ang": {"H": [1.09, 1.09, 1.1], "N": [1.47]}, "height_over_the_clean_face's_outermost_heavy_atom_ang": 1.3, "binding_energy_eV": {"r²SCAN": 290.61, "HSE06": 290.66, "PBEsol": 290.55}, "shifts": [{"from": "free HNMe2's C bonded to 3 H and N", "eV": {"r²SCAN": -0.79, "HSE06": -0.76, "PBEsol": -0.85}, "initial-state_part_in_r²SCAN_eV": 0.58, "final-state_part_in_r²SCAN_eV": -1.37}], "in_r²SCAN": {"bader_charge_without_and_with_the_hole_e": [0.35, -0.78], "species'_gain_of_bader_electrons_with_the_hole": 0.12, "range_of_the_like_atoms'_initial-state_shifts_from_this_one_eV": [0.0, 0.25], "correction_for_the_hole's_images_already_included_eV": 2.73}}, {"line": "Hf 4f7/2", "atom": "Hf3", "which_is": "surface Hf bonded to 6 O, and to N of the species", "atoms_like_it_with_itself": 1, "bond_lengths_ang": {"O": [2.08, 2.13, 2.13, 2.15, 2.17, 2.25], "species N": [2.43]}, "height_over_the_clean_face's_outermost_heavy_atom_ang": -1.8, "binding_energy_eV": {"r²SCAN": 21.45, "HSE06": 21.45, "PBEsol": 21.09}, "shifts": [{"from": "the substrate's own line", "eV": {"r²SCAN": 0.13, "HSE06": 0.15, "PBEsol": 0.12}, "initial-state_part_in_r²SCAN_eV": 0.1, "final-state_part_in_r²SCAN_eV": 0.03}], "in_r²SCAN": {"bader_charge_without_and_with_the_hole_e": [2.65, 2.77], "correction_for_the_hole's_images_already_included_eV": 2.3}}], "agreement_of_the_functionals": {"shifts_whose_sign_they_agree_on": 3, "shifts_whose_sign_they_disagree_on": 0, "their_mean_span": "0.08 eV, or 20% of the shifts' mean size"}, "clean_face's_top_atoms'_binding_energies_in_r²SCAN_eV": ["Hf bonded to 7 O, 1.9 Å deep: 21.28", "Hf bonded to 7 O, 2.2 Å deep: 21.59", "Hf bonded to 6 O, 1.9 Å deep: 21.52"], "structure": {"about": "In Å, with z along the outward normal. The atoms with lines are numbered, and the rest of the species and the slab's nearest atoms follow.", "cell_ang": [[11.87, 0.0, 0.0], [-4.945, 11.033, 0.0], [0.0, 0.0, 24.0]], "atoms": ["N1 0.00 0.00 0.00", "C2 0.42 1.24 0.67", "Hf3 -0.49 0.21 -2.37", "C -0.94 -0.73 0.87", "H -1.08 -1.75 0.51", "H -0.57 -0.76 1.90", "H -1.92 -0.24 0.86", "H 0.85 -0.58 -0.08", "H 1.15 1.77 0.06", "H 0.85 1.02 1.66", "H -0.44 1.89 0.82", "O 2.36 -1.59 -0.58", "O -0.41 -0.02 -4.44", "O 1.56 0.78 -2.35", "O -1.74 -1.41 -1.80", "O 0.64 -1.61 -2.53", "O -0.91 2.29 -1.92", "O 1.74 3.42 -1.26", "H -2.46 1.99 -0.06", "O -2.53 0.65 -3.20", "H 3.18 -1.63 -0.08", "H -4.03 0.46 -0.85", "H 2.26 4.17 -0.86", "H 1.57 -3.24 -0.84", "O -3.26 2.01 -0.60", "Hf 2.63 -1.07 -2.56", "Hf -0.62 -3.22 -2.32", "O -4.55 -0.30 -1.24", "Hf 2.78 2.36 -2.84", "Hf -3.50 -1.33 -2.84", "Hf -2.17 0.78 -5.31", "Hf -2.98 2.61 -2.53", "Hf 0.04 4.15 -2.32", "O 1.06 -3.98 -1.23"]}, "run_times": ["the ground state of a slab in VASP, in PBEsol and then r²SCAN and then HSE06, with its answer to a field (136 atoms): 2,478 s on 16 vCPUs (AMD EPYC).", "a core hole of a slab in VASP, in PBEsol and then r²SCAN and then HSE06, 3 runs (136 atoms): 1,890 to 2,561 s each on 16 vCPUs (AMD EPYC)."]}